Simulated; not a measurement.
{"material": "HfO2 with Y on 6.25% of the cation sites, Sc on 6.25% of the cation sites and compensating vacancies on 3.12% of the O sites, stress-free", "series": ["HfO2 with 2 X on cation sites, 2 Sc on cation sites and 2 anion vacancies, in a cell of 32 formula units, stress-free: the element X changes", "HfO2 with 2 Y on cation sites, 2 X on cation sites and 2 anion vacancies, in a cell of 32 formula units, stress-free: the element X changes", "Fluorite oxides with 2 Y on cation sites, 2 Sc on cation sites and 2 anion vacancies, in a cell of 32 formula units, stress-free: the host changes", "HfO2 with n Y on cation sites, n Sc on cation sites and n anion vacancies, in a cell of 32 formula units, stress-free: the number n changes"], "method": "Plane-wave PAW DFT in our DFT code, with static nuclei, in a neutral periodic cell of 32 formula units, Hf28Y2Sc2O62. Structures were searched with the learned potential PET-MAD, which also proposed the steps, and relaxed on r²SCAN+rVV10's forces at the k-point (¼, ¼, ¼). Values in r²SCAN, PBEsol and LDA are each relaxed again in that functional, on its own lattice, and HSE06's are single points on the r²SCAN+rVV10 structures. Energies, gaps and charges are taken on four k-points that include Γ, after a search for lower electronic states, which also tries spin in the main method, and in the others if the gap is narrow. A gap is between the last filled and the first empty level there, a defect's included. The smooth cutoff is centred at 570 eV, or 510 eV in HSE06. The cell's edges are free and its angles held, but for the monoclinic phase's own. The polar phase's long axis is a, its polar and spacer layers alternate along b, and its polar axis is c. Space groups are those of the pure oxides. Each phase was tested for a plateau by relaxing its atoms further, towards 0.001 eV/Å, and then its cell if they moved, and any fall of over 0.5 meV per formula unit was kept. The cations are in one fixed quasi-random arrangement. Coordinations are Hoppe's effective ones, with their weighted bond lengths. PET-MAD tried each compensating vacancy or guest anion on each site in turn, separately in each stress-free phase. With several such vacancies that reaches only a few of their arrangements, so a phase's lowest one may lie several to tens of meV per formula unit under the one that is given. The search for the tetragonal phase leans against forms in which Hf and Zr lose their eighth bond, and of two searches for a sevenfold phase, one that keeps it whole is preferred to one that half collapses. Two cells' levels are lined up by the mean electrostatic potential at their O atoms. There is no vibrational, surface or interface energy.", "known_errors": ["The checks against measurements give mean differences, for r²SCAN+rVV10 unless another method is named. Our marks were set beforehand. A value's is in brackets, and changes between compositions or stresses have to be within 50% of their size, with 80% going the right way.", "The polar phase's lattice constants, against measured ones of HfO2 with Ce, Y or Zr and of ZrO2: 0.6% off on 16 values (mark 1%). This met our marks.", "The HSE06 gap, against a film of Hf0.5Zr0.5O2: 6% too high on 1 value (mark 10%). This met our marks.", "The tetragonal phase's energy over the monoclinic's at 0 K, against the heats of that change in hot HfO2 and ZrO2: 28% too high on 2 values (mark 30%); the change is 98% off. This missed our marks.", "Whether the dopants with which one lab found a high remanent polarisation (Y, La, Sr, Ba, Nd, Sm and Er) favour polar over monoclinic HfO2, at 6.25%, more than those with a low one (Al, Ga, In, Mg, Co and Ni): 42 of 42 pairs go the right way. This met our marks. The order within either group wasn't tested.", "Which way HfO2's phases move with more Y, Sr, Ba, Mg or Ce, against experiment: 5 of 6 go the right way. This met our marks. The wrong one is Mg's.", "Other dopants weren't checked, nor the effects of vacancies or strain.", "VASP's r²SCAN+rVV10 differs by 6% on 23 energies (of 36 meV per formula unit on average).", "In undoped crystals, on 33 energies (of 47 meV per formula unit on average), the differences from the RPA are 6% for r²SCAN+rVV10, 33% for r²SCAN, 13% for PBEsol, 35% for LDA and 50% for HSE06.", "A doped cell's stress-free phases are searched twice, the second time harder. So a lower form may remain.", "Another quasi-random arrangement of the dopants changed 84 energies between phases by 24% on average, and 28 meV per formula unit at most."], "doubts": ["Some of these results are doubtful; see the notes after them."], "energy_over_the_polar_phase_meV_per_formula_unit": {"monoclinic (P2₁/c)": {"r²SCAN+rVV10": -34.5, "r²SCAN": -51.0, "PBEsol": -49.6, "LDA": -37.5, "HSE06": -61.6, "methods_agree_on_the_sign": "yes"}, "antipolar orthorhombic (Pbca)": {"r²SCAN+rVV10": -10.1, "r²SCAN": -8.5, "PBEsol": -5.6, "LDA": -3.9, "HSE06": -5.6, "methods_agree_on_the_sign": "yes"}, "tetragonal (P4₂/nmc)": {"r²SCAN+rVV10": -9.2, "r²SCAN": -5.5, "PBEsol": -8.9, "LDA": -17.0, "HSE06": -8.9, "methods_agree_on_the_sign": "yes"}, "non-polar orthorhombic (Pbcn)": {"r²SCAN+rVV10": 101.1, "r²SCAN": 61.2, "PBEsol": 94.7, "HSE06": 44.7, "methods_agree_on_the_sign": "yes among these, but there is no value in LDA"}}, "lowest_of_these": {"r²SCAN+rVV10": "monoclinic", "r²SCAN": "monoclinic", "PBEsol": "monoclinic", "LDA": "monoclinic", "HSE06": "monoclinic"}, "r²SCAN+rVV10_over_the_polar_phase_in_two_other_quasi_random_arrangements_searched_once_meV_per_formula_unit": [{"monoclinic": -39.4, "antipolar": -26.2, "tetragonal": -17.5}, {"monoclinic": -40.0, "antipolar": -8.7, "tetragonal": -18.4}], "changes": {"from": "HfO2, stress-free", "the monoclinic (P2₁/c) phase's energy over the polar phase's, in meV per formula unit": {"r²SCAN+rVV10": 9.7, "r²SCAN": 10.7, "PBEsol": 11.2, "LDA": 12.1, "HSE06": 7.7, "methods_agree_on_the_sign": "yes"}, "the antipolar orthorhombic (Pbca) phase's energy over the polar phase's, in meV per formula unit": {"r²SCAN+rVV10": 9.7, "r²SCAN": 7.5, "PBEsol": 11.1, "LDA": 14.7, "HSE06": 7.8, "methods_agree_on_the_sign": "yes"}, "the tetragonal (P4₂/nmc) phase's energy over the polar phase's, in meV per formula unit": {"r²SCAN+rVV10": -90.5, "r²SCAN": -88.2, "PBEsol": -84.2, "LDA": -85.3, "HSE06": -86.1, "methods_agree_on_the_sign": "yes"}, "the non-polar orthorhombic (Pbcn) phase's energy over the polar phase's, in meV per formula unit": {"r²SCAN+rVV10": 35.2, "r²SCAN": 40.8, "PBEsol": 32.1, "HSE06": 48.8, "methods_agree_on_the_sign": "yes among these, but there is no value in LDA"}, "the polar phase's gap, in eV": {"r²SCAN+rVV10": -0.92, "r²SCAN": -0.83, "PBEsol": -0.74, "LDA": -0.78, "HSE06": -0.94, "methods_agree_on_the_sign": "yes"}, "the polar phase's last filled and first empty levels, in eV": {"HSE06": [0.06, -0.89]}}, "phases": {"polar orthorhombic (Pca2₁)": {"search": "PET-MAD relaxed 171 starts, of which 170 kept this phase, and r²SCAN+rVV10 refined 18.", "r²SCAN+rVV10": {"a_b_c_A": [5.233, 5.032, 5.085], "volume_per_cation_site_A3": 33.48, "by_element": {"Y": {"coordination": 6.5, "bond_A": 2.272, "bader_charge_e": 2.24}, "Hf": {"coordination": 6.6, "bond_A": 2.125, "bader_charge_e": 2.72}, "Sc": {"coordination": 6.2, "bond_A": 2.122, "bader_charge_e": 2.12}, "O": {"coordination": 3.4, "bond_A": 2.13, "bader_charge_e": -1.37}}, "mean_anion_shifts_from_fluorite_A": {"tetragonal_along_a": 0.318, "polar_along_c": 0.252, "antipolar_along_c": 0.254}, "rms_shift_from_the_pure_phase_A": 0.14}, "r²SCAN": {"a_b_c_A": [5.248, 5.045, 5.1]}, "PBEsol": {"a_b_c_A": [5.229, 5.032, 5.082]}, "LDA": {"a_b_c_A": [5.181, 4.991, 5.038]}, "gap_eV": {"r²SCAN+rVV10": 4.06, "r²SCAN": 4.15, "PBEsol": 3.64, "LDA": 3.59, "HSE06": 5.2}, "lowest_sites_found": [{"what": "anion vacancy", "bonded_sites": ["Hf", "Hf", "Y"], "nearest_dopant_A": 2.0, "nearest_vacancy_A": 5.8}, {"what": "anion vacancy", "bonded_sites": ["Hf", "Hf", "Sc"], "nearest_dopant_A": 2.1, "nearest_vacancy_A": 5.8}]}, "monoclinic (P2₁/c)": {"search": "PET-MAD relaxed 171 starts, of which 171 kept this phase, and r²SCAN+rVV10 refined 18.", "r²SCAN+rVV10": {"a_b_c_A": [5.286, 5.134, 5.173], "angles_deg": [90.0, 90.0, 99.1], "volume_per_cation_site_A3": 34.65, "by_element": {"Y": {"coordination": 6.7, "bond_A": 2.266, "bader_charge_e": 2.25}, "Hf": {"coordination": 6.6, "bond_A": 2.121, "bader_charge_e": 2.72}, "Sc": {"coordination": 5.8, "bond_A": 2.107, "bader_charge_e": 2.1}, "O": {"coordination": 3.4, "bond_A": 2.127, "bader_charge_e": -1.37}}}, "r²SCAN": {"a_b_c_A": [5.305, 5.152, 5.181], "angles_deg": [90.0, 90.0, 99.3]}, "PBEsol": {"a_b_c_A": [5.286, 5.136, 5.173], "angles_deg": [90.0, 90.0, 99.5]}, "LDA": {"a_b_c_A": [5.238, 5.091, 5.132], "angles_deg": [90.0, 90.0, 99.5]}, "gap_eV": {"r²SCAN+rVV10": 4.27, "r²SCAN": 4.31, "PBEsol": 3.81, "LDA": 3.77, "HSE06": 5.44}, "last_filled_and_first_empty_levels'_shifts_from_the_polar_phase_eV": {"HSE06": [-0.04, 0.2]}, "lowest_sites_found": [{"what": "anion vacancy", "bonded_sites": ["Hf", "Hf", "Sc"], "nearest_dopant_A": 2.1, "nearest_vacancy_A": 8.5}, {"what": "anion vacancy", "bonded_sites": ["Hf", "Hf", "Sc"], "nearest_dopant_A": 2.1, "nearest_vacancy_A": 8.5}]}, "antipolar orthorhombic (Pbca)": {"search": "PET-MAD relaxed 187 starts, of which 187 kept this phase, and r²SCAN+rVV10 refined 18.", "r²SCAN+rVV10": {"a_b_c_A": [5.222, 5.022, 5.092], "volume_per_cation_site_A3": 33.38, "by_element": {"Y": {"coordination": 6.9, "bond_A": 2.289, "bader_charge_e": 2.26}, "Hf": {"coordination": 6.5, "bond_A": 2.121, "bader_charge_e": 2.72}, "Sc": {"coordination": 6.3, "bond_A": 2.137, "bader_charge_e": 2.13}, "O": {"coordination": 3.4, "bond_A": 2.128, "bader_charge_e": -1.37}}}, "r²SCAN": {"a_b_c_A": [5.233, 5.037, 5.106]}, "PBEsol": {"a_b_c_A": [5.218, 5.021, 5.089]}, "LDA": {"a_b_c_A": [5.172, 4.98, 5.045]}, "gap_eV": {"r²SCAN+rVV10": 4.46, "r²SCAN": 4.5, "PBEsol": 3.96, "LDA": 3.91, "HSE06": 5.6}, "last_filled_and_first_empty_levels'_shifts_from_the_polar_phase_eV": {"HSE06": [-0.12, 0.28]}, "lowest_sites_found": [{"what": "anion vacancy", "bonded_sites": ["Hf", "Hf", "Sc"], "nearest_dopant_A": 2.1, "nearest_vacancy_A": 2.9}, {"what": "anion vacancy", "bonded_sites": ["Hf", "Hf", "Hf", "Hf"], "nearest_dopant_A": 4.1, "nearest_vacancy_A": 2.9}]}, "tetragonal (P4₂/nmc)": {"search": "PET-MAD relaxed 171 starts, of which 171 kept this phase, and r²SCAN+rVV10 refined 18.", "r²SCAN+rVV10": {"a_b_c_A": [5.091, 5.121, 5.093], "volume_per_cation_site_A3": 33.19, "by_element": {"Y": {"coordination": 7.3, "bond_A": 2.307, "bader_charge_e": 2.26}, "Hf": {"coordination": 6.7, "bond_A": 2.133, "bader_charge_e": 2.73}, "Sc": {"coordination": 6.4, "bond_A": 2.154, "bader_charge_e": 2.13}, "O": {"coordination": 3.5, "bond_A": 2.144, "bader_charge_e": -1.37}}, "rms_shift_from_the_pure_phase_A": 0.38, "share_of_Hf_and_Zr_with_eight_bonds_of_those_that_vacancies_allow": 0.43}, "r²SCAN": {"a_b_c_A": [5.102, 5.138, 5.106]}, "PBEsol": {"a_b_c_A": [5.087, 5.116, 5.091]}, "LDA": {"a_b_c_A": [5.043, 5.067, 5.047]}, "gap_eV": {"r²SCAN+rVV10": 4.73, "r²SCAN": 4.74, "PBEsol": 4.19, "LDA": 4.17, "HSE06": 5.92}, "last_filled_and_first_empty_levels'_shifts_from_the_polar_phase_eV": {"HSE06": [-0.11, 0.61]}, "lowest_sites_found": [{"what": "anion vacancy", "bonded_sites": ["Hf", "Hf", "Hf", "Hf"], "nearest_dopant_A": 4.0, "nearest_vacancy_A": 5.7}, {"what": "anion vacancy", "bonded_sites": ["Hf", "Hf", "Hf", "Y"], "nearest_dopant_A": 2.4, "nearest_vacancy_A": 5.7}]}, "non-polar orthorhombic (Pbcn)": {"search": "PET-MAD relaxed 259 starts, of which 178 kept this phase, and r²SCAN+rVV10 refined 18.", "r²SCAN+rVV10": {"a_b_c_A": [5.615, 4.98, 5.196], "volume_per_cation_site_A3": 36.32, "by_element": {"Y": {"coordination": 5.6, "bond_A": 2.242, "bader_charge_e": 2.26}, "Hf": {"coordination": 5.7, "bond_A": 2.076, "bader_charge_e": 2.73}, "Sc": {"coordination": 4.7, "bond_A": 2.06, "bader_charge_e": 2.11}, "O": {"coordination": 2.9, "bond_A": 2.082, "bader_charge_e": -1.37}}}, "r²SCAN": {"a_b_c_A": [5.71, 4.955, 5.24]}, "PBEsol": {"a_b_c_A": [5.648, 4.968, 5.204]}, "gap_eV": {"r²SCAN+rVV10": 4.44, "r²SCAN": 4.47, "PBEsol": 4.03, "HSE06": 5.59}, "last_filled_and_first_empty_levels'_shifts_from_the_polar_phase_eV": {"HSE06": [-0.37, 0.01]}, "lowest_sites_found": [{"what": "anion vacancy", "bonded_sites": ["Hf", "Sc", "Y"], "nearest_dopant_A": 2.0, "nearest_vacancy_A": 2.9}, {"what": "anion vacancy", "bonded_sites": ["Hf", "Hf", "Hf"], "nearest_dopant_A": 3.7, "nearest_vacancy_A": 2.9}]}}, "r²SCAN+rVV10_structure_of_the_polar_phase": {"cell_A": [[10.466, 0.0, 0.0], [0.0, 10.065, 0.0], [0.0, 0.0, 10.171]], "fractional_positions": {"Y": "0.0111 0.0022 0.0075; 0.5101 0.5191 0.5180", "Hf": "0.0118 0.0040 0.4998; 0.9847 0.2442 0.2488; 0.9778 0.2441 0.7504; 0.0209 0.5099 0.9972; 0.0186 0.5079 0.4968; 0.9842 0.7371 0.2460; 0.9845 0.7405 0.7463; 0.2358 0.0078 0.2547; 0.2238 0.0244 0.7657; 0.2651 0.2486 0.0085; 0.2446 0.2389 0.5079; 0.2383 0.5178 0.7458; 0.2708 0.7376 0.9980; 0.2602 0.7351 0.4800; 0.5169 0.0039 0.9961; 0.5156 0.0105 0.5007; 0.4910 0.2337 0.2332; 0.4839 0.2407 0.7539; 0.5184 0.5084 0.9984; 0.4858 0.7401 0.2475; 0.7351 0.0076 0.2492; 0.7313 0.0092 0.7469; 0.7688 0.2431 0.0013; 0.7655 0.2414 0.4959; 0.7301 0.5086 0.2518; 0.7384 0.5070 0.7524; 0.7705 0.7367 0.9973; 0.7665 0.7402 0.4981", "Sc": "0.2341 0.5075 0.2427; 0.5056 0.7421 0.7632", "O": "0.1397 0.1456 0.1333; 0.1101 0.1416 0.3795; 0.1222 0.1457 0.6295; 0.1206 0.1522 0.8736; 0.0703 0.4055 0.1691; 0.1881 0.4067 0.4241; 0.0768 0.4052 0.6739; 0.1883 0.4114 0.9214; 0.1306 0.6485 0.1172; 0.1158 0.6428 0.3693; 0.1353 0.6429 0.6159; 0.1233 0.6440 0.8660; 0.0746 0.9077 0.1994; 0.1900 0.9180 0.4387; 0.0849 0.9018 0.6757; 0.1880 0.9027 0.9205; 0.3864 0.0988 0.1273; 0.3701 0.1469 0.3821; 0.3704 0.0997 0.6312; 0.3650 0.1112 0.8811; 0.3264 0.3407 0.1801; 0.3392 0.3630 0.6443; 0.4348 0.3384 0.9302; 0.3888 0.6099 0.1202; 0.3659 0.6066 0.3701; 0.3727 0.6612 0.6320; 0.3745 0.6002 0.8732; 0.3183 0.8416 0.1764; 0.4253 0.8536 0.4202; 0.4289 0.8446 0.9199; 0.6334 0.1426 0.1199; 0.6139 0.1434 0.3699; 0.6287 0.1508 0.6221; 0.6139 0.1418 0.8726; 0.5664 0.4087 0.1785; 0.6673 0.3994 0.4240; 0.5714 0.4100 0.7012; 0.6880 0.4096 0.9351; 0.6352 0.6435 0.1268; 0.6211 0.6538 0.3752; 0.6434 0.6444 0.6305; 0.6268 0.6412 0.8805; 0.5710 0.9074 0.1743; 0.6830 0.9125 0.4309; 0.5597 0.9143 0.6746; 0.6817 0.9049 0.9223; 0.8779 0.1133 0.1320; 0.8646 0.1036 0.3771; 0.8809 0.1031 0.6247; 0.8592 0.1110 0.8705; 0.8174 0.3436 0.1816; 0.9321 0.3408 0.4281; 0.8196 0.3420 0.6727; 0.9361 0.3395 0.9285; 0.8831 0.6035 0.1223; 0.8671 0.6021 0.3737; 0.8880 0.6045 0.6222; 0.8738 0.5977 0.8724; 0.8241 0.8452 0.1716; 0.9348 0.8363 0.4282; 0.8212 0.8441 0.6747; 0.9302 0.8281 0.9191"}}, "notes_on_the_results": {"doubts": ["The cell that is listed as tetragonal is so only on average. It has distorted with the cell's own period, and only 43% of the Hf and Zr that could have eight bonds keep them. An undistorted tetragonal phase would lie higher.", "In LDA, the Pbcn phase relaxed to a structure nearer to the polar phase. It ended 0.16 Å rms from the pure polar phase, with 1 atom over 0.7 Å from its sites, and 8% of the way to the antipolar phase."]}, "run_times": ["one phase's search with PET-MAD, and its r²SCAN+rVV10 relaxations in our DFT code, 20 runs (94 atoms): 566 to 4,083 s each on 8 vCPUs (AMD EPYC, Intel Xeon).", "tighter r²SCAN+rVV10 relaxations of the phases in our DFT code, 13 runs (94 atoms): 51 to 484 s each on 8 vCPUs (AMD EPYC, AMD EPYC 9755, Intel Xeon).", "r²SCAN+rVV10 single points in our DFT code, with a search for lower electronic states and Bader charges (94 atoms): 1,384 s on 8 vCPUs (AMD EPYC).", "the phases, bands and saddle relaxed again in r²SCAN, in our DFT code, with steps from PET-MAD (94 atoms): 2,031 s on 8 vCPUs (Intel Xeon).", "tighter r²SCAN relaxations of the phases in our DFT code (94 atoms): 999 s on 8 vCPUs (Intel Xeon).", "r²SCAN single points in our DFT code, with a search for lower electronic states (94 atoms): 814 s on 8 vCPUs (Intel Xeon).", "the phases, bands and saddle relaxed again in PBEsol, in our DFT code, with steps from PET-MAD (94 atoms): 1,545 s on 8 vCPUs (Intel Xeon).", "tighter PBEsol relaxations of the phases in our DFT code (94 atoms): 476 s on 8 vCPUs (Intel Xeon).", "PBEsol single points in our DFT code, with a search for lower electronic states (94 atoms): 234 s on 8 vCPUs (Intel Xeon).", "the phases, bands and saddle relaxed again in LDA, in our DFT code, with steps from PET-MAD (94 atoms): 2,304 s on 8 vCPUs (Intel Xeon).", "tighter LDA relaxations of the phases in our DFT code (94 atoms): 403 s on 8 vCPUs (Intel Xeon).", "LDA single points in our DFT code, with a search for lower electronic states (94 atoms): 349 s on 8 vCPUs (Intel Xeon).", "HSE06 single points in our DFT code, with a search for lower electronic states (94 atoms): 3,891 s on 16 vCPUs (Intel Xeon).", "r²SCAN+rVV10 single points in our DFT code, with a search for lower electronic states, 2 runs (94 atoms): 166 to 292 s each on 16 vCPUs (AMD EPYC 9755, Intel Xeon)."]}